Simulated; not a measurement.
{"formula": "Bi2Ir2O7", "space_group": "Fd-3m", "property": "relaxed structure and formation energy", "method": {"name": "r²SCAN", "program": "dft", "known_error": "On oxides and halides in our tests, it missed measured formation enthalpies by 0.07 eV per atom and volumes by 1% on average. Its competing phases and elements may have used any of our builds. Put on one zero, their energies agreed within 0.13 meV per atom in nine of ten, but about one magnetic run in fifty ended in another state."}, "notes": ["A learned potential took the relaxation's first steps, and DFT finished it. No distortion of lower symmetry was looked for, except any that an order of spins or orbitals brings, so the crystal may be unstable against one.", "The hull is built from a list of measured and predicted phases of these elements, in the same method. Most of those were relaxed by a learned potential and then loosely by DFT, which in a few left the potential's cell as it was.", "In our tests the cohesive energies of 22 transition metals missed by 0.4 eV per atom on average, and a compound carries its elements' errors in proportion.", "Without spin–orbit coupling, which lowers free atoms of Tl, Pb, Bi and Po, the cohesive energy is too high.", "The states at the Fermi level are averaged over about 0.1 eV.", "A label such as O1 counts that element's sites, in the structure's order.", "The formation energy is relative to rhombohedral Bi, fcc Ir and O₂ molecules.", "Our list of phases has no other structure of this formula, so none was compared."], "structure": {"origin_choice": 2, "cell": {"a": 10.333}, "sites": [["Bi", "16c", 0, 0, 0], ["Ir", "16d", 0.5, 0.5, 0.5], ["O", "8a", 0.125, 0.125, 0.125], ["O", "48f", 0.4191, 0.125, 0.125]], "relaxed_in": "r²SCAN", "before_relaxation": {"source": "a calculated one from the Materials Project", "space_group": "Fd-3m", "origin_choice": 2, "cell": {"a": 10.345}, "sites": [["Bi", "16c", 0, 0, 0], ["Ir", "16d", 0.5, 0.5, 0.5], ["O", "8a", 0.125, 0.125, 0.125], ["O", "48f", 0.4178, 0.125, 0.125]]}}, "values": {"formation_energy_eV_per_atom": -1.11, "energy_above_hull_meV_per_atom": 0, "cohesive_energy_eV_per_atom": 4.63, "band_gap_eV": 0.0, "states_at_fermi_level_per_eV_per_atom": 0.37, "unenhanced_sommerfeld_coefficient_mJ_per_K2_per_mol_of_atoms": 0.86, "density_g_per_cm3": 11.01, "volume_Å3_per_atom": 12.54, "magnetic_order": "none", "formation_energy_with_spin_orbit_eV_per_atom": -1.048, "band_gap_with_spin_orbit_eV": 0.0, "states_at_fermi_level_with_spin_orbit_per_eV_per_atom": 0.35, "dimensions_of_bonding": 3, "is_polar": false, "nearest_neighbours_Å": {"Ir–O": 2.01, "Bi–O": 2.24}, "neighbours": {"Bi": "8 O (2 at 2.24 and 6 at 2.53 Å, the nearest two 180° apart)", "Ir": "6 O at 2.01 Å [IrO₆ octahedron, angles 83 to 97°]", "O1": "4 Bi at 2.24 Å", "O2": "2 Ir at 2.01 Å (131° apart) and 2 Bi at 2.53 Å"}, "shortest_distances_of_other_pairs_Å": {"Bi–Bi": 3.65, "Bi–Ir": 3.65, "Ir–Ir": 3.65}, "lowest_mixture_of_other_formulas": [{"formula": "IrO2", "space_group": "P4_2/mnm", "share_of_atoms": 0.545, "formation_energy_eV_per_atom": -0.949, "structure_is_from": "the Materials Project"}, {"formula": "Bi2O3", "space_group": "P2_1/c", "share_of_atoms": 0.455, "formation_energy_eV_per_atom": -1.284, "structure_is_from": "the Materials Project"}], "energy_above_that_mixture_meV_per_atom": -9}, "measured": ["The measured Sommerfeld coefficient is 16 mJ/K² per mole of formula units, in zero field, from 0.05 to 4 K, from the heat capacity, on a single crystal (Qi et al., arXiv:1201.0538, 2012).", "Measured: Sommerfeld coefficient 1.45 mJ/(K² mol of atoms) (in zero field, from 0.05 to 4 K, from the heat capacity, on a single crystal)."], "notes_on_the_results": {"notes": ["The values with spin–orbit coupling rest on a further run, with no atom moved. All the others leave it out. In our tests on four compounds of Pb, formation energies lay 0.12 eV per atom below measured enthalpies on average without the coupling, and 0.03 below with it. The coupling's change in the states at the Fermi level is only rough, above all near a band's edge, since its tetrahedra aren't corrected for the bands' curvature.", "Through its 8 O, Bi shares edges with 6 Bi and 6 Ir. Through its 6 O, Ir shares edges with 6 Bi, and corners with 6 Ir (Ir–O–Ir 131°).", "The relaxed crystal is itself among the listed phases, one from the Materials Project, and the Materials Project or the COD lists a sample in its space group.", "No lower state came from starting with parallel or opposed spins. The first, coarse run had moments, which died in the relaxation."]}, "run_times": {"relaxation_and_ground_state": ["The learned potential PET-MAD, first guess at the structure, which DFT may not use (22 atoms): 11 s on 4 vCPUs (Intel Xeon).", "r²SCAN single point, 7 runs (22 atoms): from 7 s (5×5×5 k-mesh, light settings) to 15 s (4×4×4 k-mesh, spin-polarised) on 4 vCPUs (AMD EPYC), summing to 80 s.", "r²SCAN single point, 3 runs (spin-polarised, light settings): from 12 s (22 atoms, 5×5×5 k-mesh) to 32 s (44 atoms, 64 k-points) on 16 vCPUs, summing to 70 s.", "r²SCAN relaxation, 2 runs (22 atoms, 5×5×5 k-mesh, spin-polarised, 5 steps): 10 to 14 s each on 16 vCPUs (AMD EPYC).", "r²SCAN single point with band energies (22 atoms, 6×6×6 k-mesh, bands at 47 k-points): 7 s on 16 vCPUs (AMD EPYC).", "r²SCAN single point with density of states (22 atoms, 4×4×4 k-mesh, 8×8×8 k-mesh for the density of states): 10 s on 4 vCPUs (AMD EPYC).", "r²SCAN+SOC single point with density of states (22 atoms, 4×4×4 k-mesh, 8×8×8 k-mesh for the density of states): 18 s on 16 vCPUs (Intel Xeon).", "Together these used 38 vCPU-minutes."]}}